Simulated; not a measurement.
{"material": "amorphous Zr₀.₇Ti₀.₃O₁.₄₅N₀.₃₆ on 4H-SiC", "family": "amorphous insulators on GaN and silicon carbide", "design": {"channel": "4H-SiC", "host": "Zr", "guest": "Ti", "share": 0.3, "nitrogen": 0.2}, "what": "one periodic stack of amorphous Zr₀.₇Ti₀.₃O₁.₄₅N₀.₃₆ and 4H-SiC(0001), with two interfaces", "formula": "Ti10Zr23C120H24N14O57Si120", "method": "Quenched from the melt with the learned potential PET-MAD, and partly relaxed in r²SCAN with the channel's inner planes held. The barriers use this stack's line-up, HSE06 edges for the channel, and dielectric-dependent PBE0 edges for the vibrating glass. The channel is two mirrored halves, whose backs are capped with hydrogen and face each other across a gap.", "check_against_measurements": {"summary": "Barriers for holes were compared with 18 photoemission values from three groups, mostly of simple oxides on GaN. A change of insulator within one group's values was 0.63 eV off, against 1.03 eV for predicting no change, but among the metal oxides alone it was hardly better than predicting no change. Barriers for electrons failed the same check (1.6 eV off, no better than no change), and oxynitrides, the interface's own dipole and the other properties are unchecked.", "properties": {"barrier for holes": {"bar": "missed, with an error in a change of 0.63 eV, where 0.5 was allowed and predicting no change gives 1.03", "least_change_taken_as_resolved": "0.65 eV"}}, "failed": {"barrier for electrons": "an error in a change of 1.63 eV, against a bar of 0.50 and 1.60 for predicting no change"}}, "known_limit": "Against 12 measured cases on GaN and SiC, ten of this method's conduction edges were within about 0.8 eV, as often high as low. MgO's was about 3 eV too low, and that of an oxide of Al and Ti 1.5 eV too high. So a change in the barrier for electrons between insulators was no better than predicting none.", "caveats": ["By our own rule, a cell is partly crystallised if its cations' strongest Bragg peak is over half a perfect crystal's. Glassy ones have 0.15 to 0.4 of it, and some lie between.", "The hybrid's gaps of these glasses can miss those of real films by about 2 eV either way. Silica's is 9.9 eV against a measured 8.9 (Afanas'ev and Stesmans, 2000), and MgO's barriers on GaN are 2.3 eV for holes and 0.1 for electrons, against a measured 1.2 and 2.8 (Supardan and colleagues, 2019)."], "quench_ps": 13.8, "partly_crystallised": false, "strongest_bragg_peak_of_the_cations": 0.272, "barriers_ev": {"electrons": -0.226, "holes": 0.997}, "r2scan_gap_at_one_k_point_ev": 1.973, "largest_force_left_ev_angstrom": 0.122, "structure_from_learned_potential": {"lattice_angstrom": [[9.228, 5.328, 0.0], [-9.228, 5.328, 0.0], [0.0, 0.0, 43.91]], "sites_fractional": [["Si", 0.0009, 0.5007, 0.6245], ["Si", 0.166, 0.8337, 0.6236], ["Si", 0.0008, 0.0016, 0.6237], ["Si", 0.1656, 0.3328, 0.6247], ["Si", 0.3338, 0.6663, 0.6233], ["Si", 0.3333, 0.1664, 0.6239], ["Si", 0.5017, 0.5009, 0.6241], ["Si", 0.666, 0.8321, 0.6247], ["Si", 0.5004, 0.0003, 0.6243], ["Si", 0.6668, 0.3344, 0.6244], ["Si", 0.833, 0.668, 0.6253], ["Si", 0.8321, 0.1671, 0.6248], ["C", 0.1672, 0.6672, 0.6099], ["C", 0.3333, 0.9992, 0.61], ["C", 0.1671, 0.1674, 0.6099], ["C", 0.3337, 0.4997, 0.6099], ["C", 0.5006, 0.8335, 0.6102], ["C", 0.5008, 0.3337, 0.61], ["C", 0.6677, 0.6676, 0.6098], ["C", 0.832, 0.0001, 0.6107], ["C", 0.6663, 0.1677, 0.6104], ["C", 0.8337, 0.501, 0.6107], ["C", 0.9994, 0.8333, 0.6099], ["C", 0.9989, 0.3334, 0.61], ["Si", 0.1666, 0.6665, 0.5667], ["Si", 0.3332, 0.9997, 0.5668], ["Si", 0.1667, 0.1669, 0.5669], ["Si", 0.3333, 0.4999, 0.5669], ["Si", 0.5002, 0.8332, 0.5669], ["Si", 0.5003, 0.3336, 0.5669], ["Si", 0.6671, 0.667, 0.5669], ["Si", 0.833, 1.0, 0.5671], ["Si", 0.6667, 0.1671, 0.567], ["Si", 0.8332, 0.5001, 0.5672], ["Si", 0.9996, 0.8331, 0.5669], ["Si", 0.9997, 0.3333, 0.567], ["C", 0.1667, 0.5, 0.5526], ["C", 0.3333, 0.8333, 0.5526], ["C", 0.1667, 1.0, 0.5526], ["C", 0.3333, 0.3333, 0.5526], ["C", 0.5, 0.6667, 0.5526], ["C", 0.5, 0.1667, 0.5526], ["C", 0.6667, 0.5, 0.5526], ["C", 0.8333, 0.8333, 0.5526], ["C", 0.6667, 1.0, 0.5526], ["C", 0.8333, 0.3333, 0.5526], ["C", 0.0, 0.6667, 0.5526], ["C", 0.0, 0.1667, 0.5526], ["Si", 0.1667, 0.5, 0.5094], ["Si", 0.3333, 0.8333, 0.5094], ["Si", 0.1667, 1.0, 0.5094], ["Si", 0.3333, 0.3333, 0.5094], ["Si", 0.5, 0.6667, 0.5094], ["Si", 0.5, 0.1667, 0.5094], ["Si", 0.6667, 0.5, 0.5094], ["Si", 0.8333, 0.8333, 0.5094], ["Si", 0.6667, 1.0, 0.5094], ["Si", 0.8333, 0.3333, 0.5094], ["Si", 0.0, 0.6667, 0.5094], ["Si", 0.0, 0.1667, 0.5094], ["C", 0.1667, 0.6667, 0.4951], ["C", 0.3333, 0.0, 0.4951], ["C", 0.1667, 0.1667, 0.4951], ["C", 0.3333, 0.5, 0.4951], ["C", 0.5, 0.8333, 0.4951], ["C", 0.5, 0.3333, 0.4951], ["C", 0.6667, 0.6667, 0.4951], ["C", 0.8333, 0.0, 0.4951], ["C", 0.6667, 0.1667, 0.4951], ["C", 0.8333, 0.5, 0.4951], ["C", 0.0, 0.8333, 0.4951], ["C", 0.0, 0.3333, 0.4951], ["Si", 0.1667, 0.6667, 0.4521], ["Si", 0.3333, 0.0, 0.4521], ["Si", 0.1667, 0.1667, 0.4521], ["Si", 0.3333, 0.5, 0.4521], ["Si", 0.5, 0.8333, 0.4521], ["Si", 0.5, 0.3333, 0.4521], ["Si", 0.6667, 0.6667, 0.4521], ["Si", 0.8333, 0.0, 0.4521], ["Si", 0.6667, 0.1667, 0.4521], ["Si", 0.8333, 0.5, 0.4521], ["Si", 0.0, 0.8333, 0.4521], ["Si", 0.0, 0.3333, 0.4521], ["C", 1.0, 0.5, 0.4379], ["C", 0.1667, 0.8333, 0.4379], ["C", 0.0, 0.0, 0.4379], ["C", 0.1667, 0.3333, 0.4379], ["C", 0.3333, 0.6667, 0.4379], ["C", 0.3333, 0.1667, 0.4379], ["C", 0.5, 0.5, 0.4379], ["C", 0.6667, 0.8333, 0.4379], ["C", 0.5, 1.0, 0.4379], ["C", 0.6667, 0.3333, 0.4379], ["C", 0.8333, 0.6667, 0.4379], ["C", 0.8333, 0.1667, 0.4379], ["Si", 1.0, 0.5, 0.3947], ["Si", 0.1667, 0.8333, 0.3947], ["Si", 0.0, 0.0, 0.3947], ["Si", 0.1667, 0.3333, 0.3947], ["Si", 0.3333, 0.6667, 0.3947], ["Si", 0.3333, 0.1667, 0.3947], ["Si", 0.5, 0.5, 0.3947], ["Si", 0.6667, 0.8333, 0.3947], ["Si", 0.5, 1.0, 0.3947], ["Si", 0.6667, 0.3333, 0.3947], ["Si", 0.8333, 0.6667, 0.3947], ["Si", 0.8333, 0.1667, 0.3947], ["C", 0.1667, 0.6667, 0.3804], ["C", 0.3333, 0.0, 0.3804], ["C", 0.1667, 0.1667, 0.3804], ["C", 0.3333, 0.5, 0.3804], ["C", 0.5, 0.8333, 0.3804], ["C", 0.5, 0.3333, 0.3804], ["C", 0.6667, 0.6667, 0.3804], ["C", 0.8333, 0.0, 0.3804], ["C", 0.6667, 0.1667, 0.3804], ["C", 0.8333, 0.5, 0.3804], ["C", 0.0, 0.8333, 0.3804], ["C", 0.0, 0.3333, 0.3804], ["H", 0.1667, 0.6667, 0.356], ["H", 0.3333, 0.0, 0.356], ["H", 0.1667, 0.1667, 0.356], ["H", 0.3333, 0.5, 0.356], ["H", 0.5, 0.8333, 0.356], ["H", 0.5, 0.3333, 0.356], ["H", 0.6667, 0.6667, 0.356], ["H", 0.8333, 0.0, 0.356], ["H", 0.6667, 0.1667, 0.356], ["H", 0.8333, 0.5, 0.356], ["H", 0.0, 0.8333, 0.356], ["H", 0.0, 0.3333, 0.356], ["Si", 0.003, 0.5067, 0.0023], ["Si", 0.17, 0.8381, 0.0006], ["Si", 0.9984, 0.0025, 0.9987], ["Si", 0.1688, 0.3377, 0.9989], ["Si", 0.3289, 0.6647, 0.9987], ["Si", 0.3388, 0.1696, 0.999], ["Si", 0.4971, 0.4985, 1.0], ["Si", 0.665, 0.8355, 0.0014], ["Si", 0.5033, 0.0019, 0.0011], ["Si", 0.667, 0.3366, 0.0009], ["Si", 0.8321, 0.6692, 0.9993], ["Si", 0.8363, 0.1788, 0.9981], ["C", 0.1695, 0.6719, 0.0151], ["C", 0.3357, 0.0035, 0.0145], ["C", 0.1684, 0.1681, 0.0122], ["C", 0.334, 0.5027, 0.0141], ["C", 0.4966, 0.8315, 0.014], ["C", 0.5005, 0.3352, 0.0146], ["C", 0.6652, 0.6667, 0.0142], ["C", 0.8336, 0.0066, 0.0133], ["C", 0.6681, 0.1706, 0.0144], ["C", 0.833, 0.5035, 0.0144], ["C", 0.0003, 0.8358, 0.0134], ["C", 0.0033, 0.3382, 0.0144], ["Si", 0.1677, 0.6677, 0.0577], ["Si", 0.3336, 0.0009, 0.0574], ["Si", 0.1669, 0.1667, 0.0564], ["Si", 0.3335, 0.5008, 0.0571], ["Si", 0.4988, 0.8323, 0.0573], ["Si", 0.4998, 0.3334, 0.0575], ["Si", 0.6663, 0.6663, 0.0573], ["Si", 0.8338, 0.0019, 0.0568], ["Si", 0.6673, 0.1674, 0.0573], ["Si", 0.833, 0.5007, 0.0575], ["Si", 0.9999, 0.8337, 0.057], ["Si", 0.0006, 0.3337, 0.0572], ["C", 0.1667, 0.5, 0.0716], ["C", 0.3333, 0.8333, 0.0716], ["C", 0.1667, 1.0, 0.0716], ["C", 0.3333, 0.3333, 0.0716], ["C", 0.5, 0.6667, 0.0716], ["C", 0.5, 0.1667, 0.0716], ["C", 0.6667, 0.5, 0.0716], ["C", 0.8333, 0.8333, 0.0716], ["C", 0.6667, 1.0, 0.0716], ["C", 0.8333, 0.3333, 0.0716], ["C", 0.0, 0.6667, 0.0716], ["C", 0.0, 0.1667, 0.0716], ["Si", 0.1667, 0.5, 0.1147], ["Si", 0.3333, 0.8333, 0.1147], ["Si", 0.1667, 1.0, 0.1147], ["Si", 0.3333, 0.3333, 0.1147], ["Si", 0.5, 0.6667, 0.1147], ["Si", 0.5, 0.1667, 0.1147], ["Si", 0.6667, 0.5, 0.1147], ["Si", 0.8333, 0.8333, 0.1147], ["Si", 0.6667, 1.0, 0.1147], ["Si", 0.8333, 0.3333, 0.1147], ["Si", 0.0, 0.6667, 0.1147], ["Si", 0.0, 0.1667, 0.1147], ["C", 0.1667, 0.6667, 0.129], ["C", 0.3333, 0.0, 0.129], ["C", 0.1667, 0.1667, 0.129], ["C", 0.3333, 0.5, 0.129], ["C", 0.5, 0.8333, 0.129], ["C", 0.5, 0.3333, 0.129], ["C", 0.6667, 0.6667, 0.129], ["C", 0.8333, 0.0, 0.129], ["C", 0.6667, 0.1667, 0.129], ["C", 0.8333, 0.5, 0.129], ["C", 0.0, 0.8333, 0.129], ["C", 0.0, 0.3333, 0.129], ["Si", 0.1667, 0.6667, 0.172], ["Si", 0.3333, 0.0, 0.172], ["Si", 0.1667, 0.1667, 0.172], ["Si", 0.3333, 0.5, 0.172], ["Si", 0.5, 0.8333, 0.172], ["Si", 0.5, 0.3333, 0.172], ["Si", 0.6667, 0.6667, 0.172], ["Si", 0.8333, 0.0, 0.172], ["Si", 0.6667, 0.1667, 0.172], ["Si", 0.8333, 0.5, 0.172], ["Si", 0.0, 0.8333, 0.172], ["Si", 0.0, 0.3333, 0.172], ["C", 1.0, 0.5, 0.1862], ["C", 0.1667, 0.8333, 0.1862], ["C", 0.0, 0.0, 0.1862], ["C", 0.1667, 0.3333, 0.1862], ["C", 0.3333, 0.6667, 0.1862], ["C", 0.3333, 0.1667, 0.1862], ["C", 0.5, 0.5, 0.1862], ["C", 0.6667, 0.8333, 0.1862], ["C", 0.5, 1.0, 0.1862], ["C", 0.6667, 0.3333, 0.1862], ["C", 0.8333, 0.6667, 0.1862], ["C", 0.8333, 0.1667, 0.1862], ["Si", 1.0, 0.5, 0.2294], ["Si", 0.1667, 0.8333, 0.2294], ["Si", 0.0, 0.0, 0.2294], ["Si", 0.1667, 0.3333, 0.2294], ["Si", 0.3333, 0.6667, 0.2294], ["Si", 0.3333, 0.1667, 0.2294], ["Si", 0.5, 0.5, 0.2294], ["Si", 0.6667, 0.8333, 0.2294], ["Si", 0.5, 1.0, 0.2294], ["Si", 0.6667, 0.3333, 0.2294], ["Si", 0.8333, 0.6667, 0.2294], ["Si", 0.8333, 0.1667, 0.2294], ["C", 0.1667, 0.6667, 0.2437], ["C", 0.3333, 0.0, 0.2437], ["C", 0.1667, 0.1667, 0.2437], ["C", 0.3333, 0.5, 0.2437], ["C", 0.5, 0.8333, 0.2437], ["C", 0.5, 0.3333, 0.2437], ["C", 0.6667, 0.6667, 0.2437], ["C", 0.8333, 0.0, 0.2437], ["C", 0.6667, 0.1667, 0.2437], ["C", 0.8333, 0.5, 0.2437], ["C", 0.0, 0.8333, 0.2437], ["C", 0.0, 0.3333, 0.2437], ["H", 0.1667, 0.6667, 0.2681], ["H", 0.3333, 0.0, 0.2681], ["H", 0.1667, 0.1667, 0.2681], ["H", 0.3333, 0.5, 0.2681], ["H", 0.5, 0.8333, 0.2681], ["H", 0.5, 0.3333, 0.2681], ["H", 0.6667, 0.6667, 0.2681], ["H", 0.8333, 0.0, 0.2681], ["H", 0.6667, 0.1667, 0.2681], ["H", 0.8333, 0.5, 0.2681], ["H", 0.0, 0.8333, 0.2681], ["H", 0.0, 0.3333, 0.2681], ["Zr", 0.6479, 0.0474, 0.8044], ["O", 0.3482, 0.3235, 0.7165], ["O", 0.1863, 0.205, 0.8272], ["O", 0.0051, 0.9971, 0.6609], ["O", 0.6176, 0.6843, 0.8566], ["Ti", 0.1762, 0.6682, 0.6855], ["O", 0.4789, 0.4486, 0.9069], ["O", 0.8235, 0.6802, 0.9616], ["O", 0.9797, 0.9976, 0.7671], ["O", 0.8292, 0.7997, 0.7161], ["Zr", 0.9764, 0.0365, 0.8177], ["O", 0.7526, 0.2033, 0.7727], ["O", 0.0254, 0.6853, 0.7116], ["O", 0.1596, 0.3353, 0.9013], ["Zr", 0.3097, 0.9702, 0.7525], ["O", 0.2613, 0.8278, 0.9094], ["N", 0.8875, 0.3869, 0.7262], ["O", 0.5168, 0.8622, 0.8393], ["O", 0.3556, 0.0386, 0.8313], ["N", 0.6493, 0.4531, 0.7213], ["O", 0.9418, 0.8361, 0.8211], ["O", 0.2773, 0.1147, 0.7754], ["Zr", 0.3172, 0.4772, 0.9284], ["O", 0.1815, 0.3508, 0.9623], ["O", 0.5344, 0.3196, 0.8529], ["O", 0.8421, 0.218, 0.9619], ["Zr", 0.527, 0.9641, 0.7048], ["Ti", 0.9541, 0.6744, 0.8168], ["Zr", 0.4842, 0.4662, 0.7527], ["Zr", 0.5305, 0.6874, 0.8161], ["O", 0.7386, 0.9203, 0.8006], ["Zr", 0.6463, 0.5143, 0.8703], ["O", 0.3044, 0.6466, 0.9605], ["Zr", 0.9892, 0.3113, 0.6898], ["N", 0.502, 0.1227, 0.7233], ["O", 0.4172, 0.4651, 0.8197], ["Ti", 0.9946, 0.5306, 0.8658], ["N", 0.0253, 0.2146, 0.7286], ["Ti", 0.6583, 0.6741, 0.6856], ["N", 0.8296, 0.6719, 0.6652], ["Ti", 0.1637, 0.6823, 0.9361], ["O", 0.5073, 0.0001, 0.6614], ["O", 0.3274, 0.6641, 0.6617], ["Ti", 0.8139, 0.8346, 0.9437], ["O", 0.3665, 0.173, 0.9614], ["Ti", 0.0, 0.2573, 0.8764], ["N", 0.0288, 0.5594, 0.9085], ["Zr", 0.0157, 0.868, 0.691], ["Zr", 0.6309, 0.2049, 0.878], ["O", 0.4602, 0.9592, 0.7823], ["N", 0.1116, 0.6906, 0.8415], ["O", 0.6688, 0.3402, 0.663], ["O", 0.4078, 0.6669, 0.9034], ["Ti", 0.5245, 0.3468, 0.9346], ["Zr", 0.382, 0.0031, 0.9328], ["O", 0.2733, 0.3498, 0.7686], ["Zr", 0.4851, 0.2642, 0.6944], ["O", 0.0071, 0.5283, 0.9654], ["O", 0.7488, 0.8338, 0.906], ["Ti", 0.952, 0.2846, 0.7586], ["Zr", 0.7668, 0.8611, 0.7539], ["O", 0.4559, 0.1847, 0.9085], ["O", 0.344, 0.165, 0.6607], ["N", 0.8764, 0.5517, 0.7795], ["O", 0.5408, 0.3478, 0.7815], ["O", 0.1653, 0.0117, 0.7223], ["O", 0.5533, 0.0059, 0.8986], ["O", 0.5157, 0.6259, 0.7176], ["Zr", 0.3304, 0.4795, 0.6898], ["O", 0.3256, 0.6411, 0.808], ["N", 0.5081, 0.51, 0.6634], ["O", 0.6725, 0.9503, 0.733], ["N", 0.0055, 0.5072, 0.6644], ["O", 0.0701, 0.4068, 0.8473], ["O", 0.1865, 0.8441, 0.9629], ["O", 0.9899, 0.2195, 0.796], ["N", 0.1671, 0.7934, 0.7806], ["Zr", 0.8301, 0.5012, 0.6926], ["O", 0.9142, 0.0793, 0.8573], ["Zr", 0.382, 0.2276, 0.8168], ["O", 0.8331, 0.171, 0.6623], ["N", 0.1637, 0.3361, 0.6635], ["Zr", 0.059, 0.6124, 0.7544], ["O", 0.6121, 0.6657, 0.7745], ["O", 0.9764, 0.9866, 0.9612], ["O", 0.6711, 0.3497, 0.9629], ["Ti", 0.148, 0.1521, 0.7475], ["Zr", 0.2989, 0.8295, 0.8194], ["O", 0.5088, 0.9988, 0.9641], ["O", 0.1826, 0.5341, 0.711], ["N", 0.8475, 0.2779, 0.8923], ["Zr", 0.7192, 0.3692, 0.7583], ["O", 0.6972, 0.4101, 0.9076], ["O", 0.6664, 0.8312, 0.9641], ["O", 0.1024, 0.4647, 0.7726], ["N", 0.8331, 0.5453, 0.8504], ["O", 0.6847, 0.1806, 0.837], ["Zr", 0.573, 0.8289, 0.8855], ["O", 0.158, 0.8254, 0.6617], ["Zr", 0.8581, 0.3808, 0.9334], ["Zr", 0.199, 0.4089, 0.8087], ["O", 0.6586, 0.82, 0.6627], ["O", 0.4822, 0.4763, 0.9623], ["O", 0.319, 0.8263, 0.7171]]}, "structure_after_r2scan": {"lattice_angstrom": [[9.228, 5.328, 0.0], [-9.228, 5.328, 0.0], [0.0, 0.0, 43.91]], "sites_fractional": [["Si", 0.9998, 0.4978, 0.6248], ["Si", 0.1657, 0.8318, 0.6236], ["Si", 0.0004, 0.9995, 0.6239], ["Si", 0.1654, 0.3308, 0.6246], ["Si", 0.3333, 0.665, 0.6233], ["Si", 0.3326, 0.1646, 0.6237], ["Si", 0.5013, 0.4996, 0.6241], ["Si", 0.6654, 0.8309, 0.6246], ["Si", 0.5001, 0.9991, 0.6242], ["Si", 0.6656, 0.332, 0.6242], ["Si", 0.8321, 0.6658, 0.6252], ["Si", 0.8317, 0.1652, 0.6247], ["C", 0.1664, 0.6653, 0.6099], ["C", 0.3328, 0.9977, 0.61], ["C", 0.1664, 0.1654, 0.6098], ["C", 0.3333, 0.4987, 0.6099], ["C", 0.5, 0.8323, 0.6102], ["C", 0.5001, 0.3322, 0.6098], ["C", 0.6673, 0.6666, 0.6097], ["C", 0.832, 0.9986, 0.6107], ["C", 0.6661, 0.1661, 0.6102], ["C", 0.8329, 0.499, 0.6106], ["C", 0.9992, 0.8317, 0.6099], ["C", 0.9986, 0.3314, 0.61], ["Si", 0.1664, 0.6661, 0.5668], ["Si", 0.3331, 0.9994, 0.5669], ["Si", 0.1666, 0.1665, 0.5669], ["Si", 0.3333, 0.4996, 0.5669], ["Si", 0.5001, 0.833, 0.5669], ["Si", 0.5001, 0.3333, 0.5669], ["Si", 0.667, 0.6668, 0.5669], ["Si", 0.833, 0.9997, 0.5672], ["Si", 0.6667, 0.1668, 0.567], ["Si", 0.8332, 0.4998, 0.5672], ["Si", 0.9996, 0.8327, 0.5669], ["Si", 0.9996, 0.333, 0.567], ["C", 0.1667, 0.5, 0.5526], ["C", 0.3333, 0.8333, 0.5526], ["C", 0.1667, 1.0, 0.5526], ["C", 0.3333, 0.3333, 0.5526], ["C", 0.5, 0.6667, 0.5526], ["C", 0.5, 0.1667, 0.5526], ["C", 0.6667, 0.5, 0.5526], ["C", 0.8333, 0.8333, 0.5526], ["C", 0.6667, 1.0, 0.5526], ["C", 0.8333, 0.3333, 0.5526], ["C", 0.0, 0.6667, 0.5526], ["C", 0.0, 0.1667, 0.5526], ["Si", 0.1667, 0.5, 0.5094], ["Si", 0.3333, 0.8333, 0.5094], ["Si", 0.1667, 1.0, 0.5094], ["Si", 0.3333, 0.3333, 0.5094], ["Si", 0.5, 0.6667, 0.5094], ["Si", 0.5, 0.1667, 0.5094], ["Si", 0.6667, 0.5, 0.5094], ["Si", 0.8333, 0.8333, 0.5094], ["Si", 0.6667, 1.0, 0.5094], ["Si", 0.8333, 0.3333, 0.5094], ["Si", 0.0, 0.6667, 0.5094], ["Si", 0.0, 0.1667, 0.5094], ["C", 0.1667, 0.6667, 0.4951], ["C", 0.3333, 0.0, 0.4951], ["C", 0.1667, 0.1667, 0.4951], ["C", 0.3333, 0.5, 0.4951], ["C", 0.5, 0.8333, 0.4951], ["C", 0.5, 0.3333, 0.4951], ["C", 0.6667, 0.6667, 0.4951], ["C", 0.8333, 0.0, 0.4951], ["C", 0.6667, 0.1667, 0.4951], ["C", 0.8333, 0.5, 0.4951], ["C", 0.0, 0.8333, 0.4951], ["C", 0.0, 0.3333, 0.4951], ["Si", 0.1667, 0.6667, 0.4521], ["Si", 0.3333, 0.0, 0.4521], ["Si", 0.1667, 0.1667, 0.4521], ["Si", 0.3333, 0.5, 0.4521], ["Si", 0.5, 0.8333, 0.4521], ["Si", 0.5, 0.3333, 0.4521], ["Si", 0.6667, 0.6667, 0.4521], ["Si", 0.8333, 0.0, 0.4521], ["Si", 0.6667, 0.1667, 0.4521], ["Si", 0.8333, 0.5, 0.4521], ["Si", 0.0, 0.8333, 0.4521], ["Si", 0.0, 0.3333, 0.4521], ["C", 1.0, 0.5, 0.4379], ["C", 0.1667, 0.8333, 0.4379], ["C", 0.0, 0.0, 0.4379], ["C", 0.1667, 0.3333, 0.4379], ["C", 0.3333, 0.6667, 0.4379], ["C", 0.3333, 0.1667, 0.4379], ["C", 0.5, 0.5, 0.4379], ["C", 0.6667, 0.8333, 0.4379], ["C", 0.5, 1.0, 0.4379], ["C", 0.6667, 0.3333, 0.4379], ["C", 0.8333, 0.6667, 0.4379], ["C", 0.8333, 0.1667, 0.4379], ["Si", 1.0, 0.5, 0.3947], ["Si", 0.1667, 0.8333, 0.3947], ["Si", 0.0, 0.0, 0.3947], ["Si", 0.1667, 0.3333, 0.3947], ["Si", 0.3333, 0.6667, 0.3947], ["Si", 0.3333, 0.1667, 0.3947], ["Si", 0.5, 0.5, 0.3947], ["Si", 0.6667, 0.8333, 0.3947], ["Si", 0.5, 1.0, 0.3947], ["Si", 0.6667, 0.3333, 0.3947], ["Si", 0.8333, 0.6667, 0.3947], ["Si", 0.8333, 0.1667, 0.3947], ["C", 0.1667, 0.6667, 0.3804], ["C", 0.3333, 0.0, 0.3804], ["C", 0.1667, 0.1667, 0.3804], ["C", 0.3333, 0.5, 0.3804], ["C", 0.5, 0.8333, 0.3804], ["C", 0.5, 0.3333, 0.3804], ["C", 0.6667, 0.6667, 0.3804], ["C", 0.8333, 0.0, 0.3804], ["C", 0.6667, 0.1667, 0.3804], ["C", 0.8333, 0.5, 0.3804], ["C", 0.0, 0.8333, 0.3804], ["C", 0.0, 0.3333, 0.3804], ["H", 0.1667, 0.6667, 0.356], ["H", 0.3333, 0.0, 0.356], ["H", 0.1667, 0.1667, 0.356], ["H", 0.3333, 0.5, 0.356], ["H", 0.5, 0.8333, 0.356], ["H", 0.5, 0.3333, 0.356], ["H", 0.6667, 0.6667, 0.356], ["H", 0.8333, 0.0, 0.356], ["H", 0.6667, 0.1667, 0.356], ["H", 0.8333, 0.5, 0.356], ["H", 0.0, 0.8333, 0.356], ["H", 0.0, 0.3333, 0.356], ["Si", 0.0016, 0.5049, 0.0022], ["Si", 0.1687, 0.8362, 0.0005], ["Si", 0.9973, 0.0008, 0.9987], ["Si", 0.1678, 0.3361, 0.9989], ["Si", 0.3282, 0.6628, 0.9987], ["Si", 0.3377, 0.1679, 0.9991], ["Si", 0.4966, 0.4967, 0.9999], ["Si", 0.6646, 0.834, 0.0013], ["Si", 0.5024, 0.0002, 0.0009], ["Si", 0.6666, 0.3351, 0.0011], ["Si", 0.8316, 0.6682, 0.9994], ["Si", 0.8353, 0.1763, 0.9983], ["C", 0.1684, 0.6702, 0.0149], ["C", 0.335, 0.0018, 0.0144], ["C", 0.1675, 0.1667, 0.0122], ["C", 0.3335, 0.5011, 0.0141], ["C", 0.4964, 0.8304, 0.0139], ["C", 0.5, 0.3338, 0.0146], ["C", 0.6644, 0.6655, 0.0141], ["C", 0.8329, 0.005, 0.0133], ["C", 0.6672, 0.1687, 0.0143], ["C", 0.8325, 0.5024, 0.0145], ["C", 0.9999, 0.8348, 0.0135], ["C", 0.0024, 0.3369, 0.0143], ["Si", 0.1675, 0.6674, 0.0576], ["Si", 0.3335, 0.0005, 0.0573], ["Si", 0.1667, 0.1663, 0.0564], ["Si", 0.3335, 0.5006, 0.0571], ["Si", 0.4987, 0.832, 0.0572], ["Si", 0.4997, 0.3331, 0.0574], ["Si", 0.666, 0.6658, 0.0572], ["Si", 0.8335, 0.0016, 0.0567], ["Si", 0.667, 0.167, 0.0573], ["Si", 0.8328, 0.5006, 0.0575], ["Si", 0.9999, 0.8335, 0.0569], ["Si", 0.0005, 0.3335, 0.0571], ["C", 0.1667, 0.5, 0.0716], ["C", 0.3333, 0.8333, 0.0716], ["C", 0.1667, 1.0, 0.0716], ["C", 0.3333, 0.3333, 0.0716], ["C", 0.5, 0.6667, 0.0716], ["C", 0.5, 0.1667, 0.0716], ["C", 0.6667, 0.5, 0.0716], ["C", 0.8333, 0.8333, 0.0716], ["C", 0.6667, 1.0, 0.0716], ["C", 0.8333, 0.3333, 0.0716], ["C", 0.0, 0.6667, 0.0716], ["C", 0.0, 0.1667, 0.0716], ["Si", 0.1667, 0.5, 0.1147], ["Si", 0.3333, 0.8333, 0.1147], ["Si", 0.1667, 1.0, 0.1147], ["Si", 0.3333, 0.3333, 0.1147], ["Si", 0.5, 0.6667, 0.1147], ["Si", 0.5, 0.1667, 0.1147], ["Si", 0.6667, 0.5, 0.1147], ["Si", 0.8333, 0.8333, 0.1147], ["Si", 0.6667, 1.0, 0.1147], ["Si", 0.8333, 0.3333, 0.1147], ["Si", 0.0, 0.6667, 0.1147], ["Si", 0.0, 0.1667, 0.1147], ["C", 0.1667, 0.6667, 0.129], ["C", 0.3333, 0.0, 0.129], ["C", 0.1667, 0.1667, 0.129], ["C", 0.3333, 0.5, 0.129], ["C", 0.5, 0.8333, 0.129], ["C", 0.5, 0.3333, 0.129], ["C", 0.6667, 0.6667, 0.129], ["C", 0.8333, 0.0, 0.129], ["C", 0.6667, 0.1667, 0.129], ["C", 0.8333, 0.5, 0.129], ["C", 0.0, 0.8333, 0.129], ["C", 0.0, 0.3333, 0.129], ["Si", 0.1667, 0.6667, 0.172], ["Si", 0.3333, 0.0, 0.172], ["Si", 0.1667, 0.1667, 0.172], ["Si", 0.3333, 0.5, 0.172], ["Si", 0.5, 0.8333, 0.172], ["Si", 0.5, 0.3333, 0.172], ["Si", 0.6667, 0.6667, 0.172], ["Si", 0.8333, 0.0, 0.172], ["Si", 0.6667, 0.1667, 0.172], ["Si", 0.8333, 0.5, 0.172], ["Si", 0.0, 0.8333, 0.172], ["Si", 0.0, 0.3333, 0.172], ["C", 1.0, 0.5, 0.1862], ["C", 0.1667, 0.8333, 0.1862], ["C", 0.0, 0.0, 0.1862], ["C", 0.1667, 0.3333, 0.1862], ["C", 0.3333, 0.6667, 0.1862], ["C", 0.3333, 0.1667, 0.1862], ["C", 0.5, 0.5, 0.1862], ["C", 0.6667, 0.8333, 0.1862], ["C", 0.5, 1.0, 0.1862], ["C", 0.6667, 0.3333, 0.1862], ["C", 0.8333, 0.6667, 0.1862], ["C", 0.8333, 0.1667, 0.1862], ["Si", 1.0, 0.5, 0.2294], ["Si", 0.1667, 0.8333, 0.2294], ["Si", 0.0, 0.0, 0.2294], ["Si", 0.1667, 0.3333, 0.2294], ["Si", 0.3333, 0.6667, 0.2294], ["Si", 0.3333, 0.1667, 0.2294], ["Si", 0.5, 0.5, 0.2294], ["Si", 0.6667, 0.8333, 0.2294], ["Si", 0.5, 1.0, 0.2294], ["Si", 0.6667, 0.3333, 0.2294], ["Si", 0.8333, 0.6667, 0.2294], ["Si", 0.8333, 0.1667, 0.2294], ["C", 0.1667, 0.6667, 0.2437], ["C", 0.3333, 0.0, 0.2437], ["C", 0.1667, 0.1667, 0.2437], ["C", 0.3333, 0.5, 0.2437], ["C", 0.5, 0.8333, 0.2437], ["C", 0.5, 0.3333, 0.2437], ["C", 0.6667, 0.6667, 0.2437], ["C", 0.8333, 0.0, 0.2437], ["C", 0.6667, 0.1667, 0.2437], ["C", 0.8333, 0.5, 0.2437], ["C", 0.0, 0.8333, 0.2437], ["C", 0.0, 0.3333, 0.2437], ["H", 0.1667, 0.6667, 0.2681], ["H", 0.3333, 0.0, 0.2681], ["H", 0.1667, 0.1667, 0.2681], ["H", 0.3333, 0.5, 0.2681], ["H", 0.5, 0.8333, 0.2681], ["H", 0.5, 0.3333, 0.2681], ["H", 0.6667, 0.6667, 0.2681], ["H", 0.8333, 0.0, 0.2681], ["H", 0.6667, 0.1667, 0.2681], ["H", 0.8333, 0.5, 0.2681], ["H", 0.0, 0.8333, 0.2681], ["H", 0.0, 0.3333, 0.2681], ["Zr", 0.6411, 0.0334, 0.8049], ["O", 0.3508, 0.3196, 0.7161], ["O", 0.183, 0.1895, 0.8273], ["O", 0.0036, 0.9926, 0.6611], ["O", 0.6123, 0.6716, 0.857], ["Ti", 0.1762, 0.6628, 0.6858], ["O", 0.4733, 0.437, 0.9067], ["O", 0.8236, 0.6789, 0.9617], ["O", 0.9763, 0.9828, 0.767], ["O", 0.8278, 0.7906, 0.7159], ["Zr", 0.972, 0.023, 0.8183], ["O", 0.7499, 0.1908, 0.7735], ["O", 0.024, 0.6773, 0.7115], ["O", 0.1576, 0.3257, 0.9013], ["Zr", 0.3103, 0.9594, 0.752], ["O", 0.2572, 0.8209, 0.9095], ["N", 0.8864, 0.3773, 0.7263], ["O", 0.5111, 0.848, 0.8391], ["O", 0.354, 0.0246, 0.8301], ["N", 0.6481, 0.443, 0.7213], ["O", 0.9344, 0.8212, 0.8206], ["O", 0.2748, 0.1017, 0.7749], ["Zr", 0.3149, 0.469, 0.9286], ["O", 0.1787, 0.3472, 0.9623], ["O", 0.5294, 0.3053, 0.853], ["O", 0.8412, 0.2126, 0.9619], ["Zr", 0.5304, 0.9584, 0.704], ["Ti", 0.9426, 0.6564, 0.8173], ["Zr", 0.4831, 0.4549, 0.7527], ["Zr", 0.5259, 0.674, 0.8163], ["O", 0.7358, 0.9095, 0.8006], ["Zr", 0.6376, 0.5002, 0.8704], ["O", 0.3036, 0.6431, 0.9606], ["Zr", 0.9909, 0.3046, 0.6897], ["N", 0.5053, 0.1169, 0.7234], ["O", 0.4137, 0.4524, 0.8207], ["Ti", 0.9894, 0.5154, 0.8659], ["N", 0.025, 0.2049, 0.7286], ["Ti", 0.6592, 0.6733, 0.6854], ["N", 0.8286, 0.6677, 0.6651], ["Ti", 0.1614, 0.6758, 0.9362], ["O", 0.5065, 0.9996, 0.6612], ["O", 0.3264, 0.6612, 0.6616], ["Ti", 0.8141, 0.8324, 0.9435], ["O", 0.3651, 0.1706, 0.9615], ["Ti", 0.9966, 0.2458, 0.8769], ["N", 0.0287, 0.5519, 0.9083], ["Zr", 0.0152, 0.8621, 0.6906], ["Zr", 0.6282, 0.1937, 0.8782], ["O", 0.4569, 0.9448, 0.7814], ["N", 0.1037, 0.6733, 0.8405], ["O", 0.6664, 0.3364, 0.6626], ["O", 0.4026, 0.6582, 0.9036], ["Ti", 0.5222, 0.3388, 0.935], ["Zr", 0.3757, 0.9957, 0.9335], ["O", 0.2732, 0.3384, 0.769], ["Zr", 0.4829, 0.2554, 0.6939], ["O", 0.0043, 0.5249, 0.9652], ["O", 0.748, 0.8284, 0.9057], ["Ti", 0.9481, 0.2711, 0.7586], ["Zr", 0.7626, 0.8483, 0.7541], ["O", 0.4556, 0.1767, 0.9089], ["O", 0.3407, 0.1625, 0.6605], ["N", 0.8707, 0.5381, 0.7795], ["O", 0.5374, 0.3351, 0.7814], ["O", 0.1645, 0.0041, 0.722], ["O", 0.5502, 0.9953, 0.8982], ["O", 0.5179, 0.6207, 0.7175], ["Zr", 0.3321, 0.4753, 0.6898], ["O", 0.3213, 0.6266, 0.8077], ["N", 0.5086, 0.5079, 0.6633], ["O", 0.6734, 0.9412, 0.7326], ["N", 0.0039, 0.5006, 0.6646], ["O", 0.0648, 0.3915, 0.8471], ["O", 0.1847, 0.841, 0.9628], ["O", 0.9905, 0.2046, 0.7952], ["N", 0.1656, 0.782, 0.7794], ["Zr", 0.8283, 0.4953, 0.6922], ["O", 0.9114, 0.0684, 0.8576], ["Zr", 0.3789, 0.215, 0.8166], ["O", 0.8324, 0.1684, 0.6622], ["N", 0.1651, 0.3345, 0.6634], ["Zr", 0.0523, 0.5981, 0.7545], ["O", 0.6086, 0.6526, 0.7749], ["O", 0.9753, 0.9846, 0.9612], ["O", 0.6712, 0.3465, 0.9631], ["Ti", 0.1426, 0.1369, 0.7481], ["Zr", 0.2918, 0.813, 0.8186], ["O", 0.5068, 0.9954, 0.9639], ["O", 0.1823, 0.5272, 0.711], ["N", 0.8472, 0.2724, 0.8924], ["Zr", 0.7137, 0.3528, 0.7578], ["O", 0.6942, 0.4032, 0.9077], ["O", 0.6668, 0.8289, 0.9639], ["O", 0.0961, 0.4507, 0.7733], ["N", 0.8276, 0.5309, 0.8508], ["O", 0.6825, 0.168, 0.8375], ["Zr", 0.5696, 0.8187, 0.8858], ["O", 0.1569, 0.8202, 0.6616], ["Zr", 0.8561, 0.3743, 0.934], ["Zr", 0.1954, 0.3952, 0.8088], ["O", 0.658, 0.819, 0.6627], ["O", 0.4815, 0.4724, 0.9622], ["O", 0.322, 0.8215, 0.7155]]}, "definitions": "The barrier for holes is the channel's valence edge less the insulator's, and that for electrons is the insulator's conduction edge less the channel's. By our own rule, the glass's valence edge passes over one filled level for every 20 anions, which in oxides usually puts it 0.2 to 0.7 eV under the highest, and with nitrogen can put it further. Its conduction edge passes over up to as many empty levels that are spread over fewer than ten atoms.", "run_times": ["r²SCAN and HSE06 on the channel's crystal (8 atoms): 8 s on 16 vCPUs (Intel Xeon).", "melt, quench and vibrations of the glass with PET-MAD, 6 runs (104 atoms): 1,707 to 2,319 s each on 4 vCPUs (AMD EPYC).", "r²SCAN relaxation of the glass in the DFT code, 6 runs (104 atoms): 176 to 435 s each on 16 vCPUs (AMD EPYC, Intel Xeon).", "levels of the glass in the DFT code, once with HSE06 and twice with dielectric-dependent PBE0, 6 runs (104 atoms): 239 to 404 s each on 16 vCPUs (AMD EPYC, Intel Xeon).", "melt and quench of the insulator on the channel with PET-MAD, 10 runs (272 atoms): 849 to 2,613 s each on 16 vCPUs (AMD EPYC, Intel Xeon).", "r²SCAN relaxation of the stack in the DFT code, 10 runs (368 atoms): 229 to 447 s each on 16 vCPUs (Intel Xeon)."]}